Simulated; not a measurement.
{"formula": "Pr2ScRhO6", "space_group": "P2_1/c", "property": "relaxed structure and formation energy", "method": {"name": "r²SCAN", "program": "our DFT code", "known_error": "On compounds of trivalent lanthanides with 4f in the core in our tests, it missed measured volumes by 1.5% and five formation enthalpies by 0.1 eV per atom on average. Its competing phases and elements may have used any of our builds. Put on one zero, their energies agreed within 0.13 meV per atom in nine of ten, but about one magnetic run in fifty ended in another state."}, "notes": ["A learned potential took the relaxation's first steps, and DFT finished it. No distortion of lower symmetry was looked for, except any that an order of spins or orbitals brings, so the crystal may be unstable against one.", "The hull is built from a list of measured and predicted phases of these elements, in the same method. Most of those were relaxed by a learned potential and then loosely by DFT, which in a few left the potential's cell as it was.", "A label such as O1 counts that element's sites, in the structure's order.", "The formation energy is relative to double hcp Pr, hcp Sc (ferromagnetic in r²SCAN, unlike the real metal; the moments lower that metal by about 40 meV per Sc atom), fcc Rh and O₂ molecules.", "Our list of phases has no other structure of this formula, so none was compared.", "Pr is calculated as trivalent, with its 4f electrons held in the core, so their moment and levels are left out. Its PAW file is pslibrary's, regenerated with an added f projector that was set by agreement with VASP.", "Holding 4f in the core leaves false steps in formation energy from one lanthanide to the next. In our tests against measurement, and relative to La₂O₃, the sesquioxides in plain r²SCAN are bound too weakly by 0.4 eV for each Pr, 0.25 for Nd and 0.1 for Sm, and too strongly by up to 0.1 for Tb to Er and 0.2 for Tm. Gd's and Lu's, with 4f in the valence, are 0.15 and 0.2 too weak on that scale. The steps are smaller in alloys. The energy above the hull mostly cancels these steps. A frozen 4f shell overstates the lanthanides' contraction. In our r²SCAN tests against measured cells, insulators' volumes were typically 2% too large with Pr or Nd and 1 to 2% too small with Dy to Tm, against 0.5% too large with Y, La or Lu. Pr's filled 4f level can really lie above the anions' bands, and narrow the gap greatly. Pr₂O₃'s measured optical gap is 3.9 eV (quoted by Boust et al., arXiv:2110.00400), while in our test HSE06 gave 5.3 with Pr's 4f shell frozen.", "The gap in r²SCAN is usually too narrow, unless a real 4f level lies inside it."], "values": {"formation_energy_eV_per_atom": -3.049, "energy_above_hull_meV_per_atom": 0, "band_gap_eV": 2.12, "gap_is_direct": false, "least_direct_gap_eV": 2.17, "density_g_per_cm3": 6.89, "volume_Å3_per_atom": 12.68, "magnetic_order_without_4f_moments": "none", "dimensions_of_bonding": 3, "is_polar": false, "nearest_neighbours_Å": {"Rh–O": 2.05, "Sc–O": 2.07, "Pr–O": 2.38}, "neighbours": {"Pr": "8 O at 2.38 to 2.82 Å [1 more O at 3.25 Å]", "Sc": "6 O (2 at 2.07 and 4 at 2.08 Å) [ScO₆ octahedron]", "Rh": "6 O (2 at 2.05 and 4 at 2.06 Å) [RhO₆ octahedron]", "O1": "1 Rh at 2.05 Å, 1 Sc at 2.07 Å (Rh–O–Sc 149°) and 2 Pr at 2.38 and 2.46 Å", "O2": "1 Rh at 2.06 Å, 1 Sc at 2.08 Å (Rh–O–Sc 150°) and 3 Pr (1 at 2.42, 1 at 2.62 and 1 at 2.82 Å)", "O3": "1 Rh at 2.06 Å, 1 Sc at 2.08 Å (Rh–O–Sc 149°) and 3 Pr (1 at 2.43, 1 at 2.63 and 1 at 2.78 Å)"}, "shortest_distances_of_other_pairs_Å": {"Pr–Rh": 3.23, "Pr–Sc": 3.24, "Pr–Pr": 3.88, "Sc–Rh": 3.97}, "lowest_mixture_of_other_formulas": [{"formula": "PrRhO3", "space_group": "Pnma", "share_of_atoms": 0.5, "formation_energy_eV_per_atom": -2.323, "structure_is_from": "the Materials Project"}, {"formula": "PrScO3", "space_group": "Pnma", "share_of_atoms": 0.5, "formation_energy_eV_per_atom": -3.765, "structure_is_from": "the Materials Project"}], "energy_above_that_mixture_meV_per_atom": -5}, "structure": {"cell": {"a": 5.547, "b": 5.757, "c": 9.641, "beta": 124.56}, "sites": [["Pr", "4e", 0.2656, 0.0569, 0.7505], ["Sc", "2a", 0, 0, 0], ["Rh", "2d", 0.5, 0, 0.5], ["O", "4e", 0.1574, 0.0285, 0.2521], ["O", "4e", 0.2534, 0.7041, 0.0498], ["O", "4e", 0.3498, 0.2053, 0.0491]], "relaxed_in": "r²SCAN", "before_relaxation": {"source": "a calculated one from the Alexandria database", "space_group": "P2_1/c", "cell": {"a": 5.573, "b": 5.828, "c": 9.681, "beta": 124.37}, "sites": [["Pr", "4e", 0.2676, 0.0604, 0.7506], ["Sc", "2a", 0, 0, 0], ["Rh", "2d", 0.5, 0, 0.5], ["O", "4e", 0.1507, 0.0332, 0.2518], ["O", "4e", 0.2531, 0.7035, 0.0528], ["O", "4e", 0.3541, 0.2023, 0.0512]]}}, "notes_on_the_results": {"notes": ["Through its 8 O, Pr shares faces with 1 Sc and 1 Rh, edges with 4 Pr, 2 Sc and 2 Rh, and corners with 6 Pr, 1 Sc and 1 Rh. Through its 6 O, Sc shares faces with 2 Pr, edges with 4 Pr, and corners with 2 Pr and 6 Rh. Through its 6 O, Rh shares faces with 2 Pr, edges with 4 Pr, and corners with 2 Pr and 6 Sc.", "No moments survive from a start with parallel spins.", "The band gap is indirect, from the zone-boundary point k = (0.5, 0.5, −0.5) to Γ. The least direct gap lies at Γ. Here k is in the reciprocal axes of the conventional cell."]}, "run_times": {"relaxation_and_ground_state": ["The learned potential PET-OMat, first guess at the structure, which DFT may not use (20 atoms): 14 s on 4 vCPUs (AMD EPYC).", "Our DFT code, r²SCAN single point (20 atoms, 36 k-points, spin-polarised): 9 s on 4 vCPUs (AMD EPYC).", "Our DFT code, r²SCAN single point (20 atoms, 150 k-points): 11 s on 16 vCPUs (Intel Xeon).", "Our DFT code, r²SCAN relaxation (20 atoms, 36 k-points, 7 steps): 5 s on 16 vCPUs (AMD EPYC).", "Our DFT code, r²SCAN single point with band energies (20 atoms, 36 k-points, bands at 92 k-points): 13 s on 16 vCPUs (Intel Xeon).", "Our DFT code, r²SCAN single point with band energies (20 atoms, 36 k-points, bands at 25 k-points): 7 s on 4 vCPUs (AMD EPYC).", "Together these used 9.7 vCPU-minutes."]}}